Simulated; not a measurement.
{"formula": "CoPd2Al2", "space_group": "Cmmm", "property": "magnetic ground state among collinear orders", "method": {"name": "r²SCAN", "program": "dft", "known_error": "On metals of V to Ni other than oxides and halides in our tests, it told rightly whether a magnet has a net moment or is an antiferromagnet in 82 of 96, made strong magnets' net moments 14% too large on average, and gave moments to 13 of 22 that have no magnetic order. Its competing phases and elements may have used any of our builds. Put on one zero, their energies agreed within 0.13 meV per atom in nine of ten, but about one magnetic run in fifty ended in another state."}, "notes": ["The moments are spins alone, and a site's is that within a sphere whose radius is about 0.4 of its atom's shortest bond.", "r²SCAN puts the magnetic metals Cr, Fe and Co too low in energy beside many of their compounds, so one that has been made can seem unstable, most of all where that element is among its competing phases.", "Plain r²SCAN's moments in the antiferromagnetic metals that we tested were about right where the measured ones are large, but 1 to 2 μB too high where those are about 2 μB or less. Plain r²SCAN also gives moments, small or large, to many metals that have no magnetic order."], "caution": "Some of these results are doubtful; see the notes after them.", "structure": {"cell": {"a": 2.888, "b": 16.483, "c": 2.853}, "sites": [["Co", "2a", 0, 0, 0], ["Pd", "4i", 0, 0.178, 0], ["Al", "4j", 0, 0.4145, 0.5]], "relaxed_in": "r²SCAN", "starting_structure": "a calculated one from the Alexandria database"}, "values": {"magnetic_order": "antiferromagnetic", "kind_of_order_is_decided_in_this_method": true, "net_moment_μB_per_formula_unit": 0.0, "site_moments_μB": {"Co": [0.7, -0.7]}, "list_of_orders": [{"order": "the ground state's order (spins opposed in half of the Co–Co pairs at 2.86 Å, all at 6.39 Å, none at 6.40 Å and all at 8.39 Å)", "energy_meV_per_magnetic_atom": -10.4}, {"order": "spins opposed in half of the Co–Co pairs at 2.86 Å, none at 6.39 Å, all at 6.40 Å and half at 8.39 Å (0.5 μB on Co)", "energy_meV_per_magnetic_atom": -8.4}, {"order": "spins opposed in half of the Co–Co pairs at 2.86 Å, all at 6.39 Å, none at 6.40 Å and none at 8.39 Å (0.5 μB on Co)", "energy_meV_per_magnetic_atom": -4.8}, {"order": "spins opposed in none of the Co–Co pairs at 2.86 Å, none at 6.39 Å, none at 6.40 Å and all at 8.39 Å (0.2 μB on Co)", "energy_meV_per_magnetic_atom": -0.3}, {"order": "parallel spins (0.3 μB on Co)", "energy_meV_per_magnetic_atom": 0}]}, "ground_state": {"method": "r²SCAN", "program": "dft", "energy_above_hull_meV_per_atom": 115}, "notes_on_the_results": {"notes": ["By their coarse meshes of k-points, the list's energies can be several meV off.", "Spins are opposed in all of the Co–Co pairs at 2.85 Å and in none at 2.89 Å.", "This is the lowest state found from eight collinear starts. The list's distances and energies, per Co, are from rougher runs with fewer k-points, on the structure relaxed from parallel spins. With the two compared states relaxed and with the full k-points, this state lies 17.1 meV per Co below the state without moments. The list leaves out the state without moments, which lies at −0.3."]}}